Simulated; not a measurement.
{"formula": "Cs3TlFe2Cl8", "space_group": "C2", "property": "band gap", "method": {"name": "HSE06, without phonons or spin–orbit coupling, but for the values that name the coupling", "program": "dft", "known_error": "In our tests on 44 magnetic insulators of 3d metals, HSE06 missed the measured gap, mostly an edge of absorption, by 0.7 eV on average, and was usually too wide."}, "notes": ["Excitations within a partly filled d shell can absorb light far below this gap.", "That is with the moments along c, and is only an estimate, since a magnet's band edges may be other states in the two methods.", "Coordinates of k are in the reciprocal axes of the conventional cell.", "The remaining notes are on the crystal's structure and ground state.", "r²SCAN+U+rVV10 can choose the wrong magnetic order, or give one to a crystal that really has none.", "With a U, an order of the d orbitals can distort a crystal far more than it really does."], "caution": "The crystal's structure or ground state is in some doubt; see the notes after the results.", "structure": {"cell": {"a": 12.868, "b": 7.475, "c": 9.431, "beta": 91.54}, "sites": [["Cs", "2a", 0, 0, 0], ["Cs", "4c", 0.1762, 0.5542, 0.3417], ["Tl", "2b", 0, 0.1107, 0.5], ["Fe", "4c", 0.1676, 0.574, 0.813], ["Cl", "4c", 0.0494, 0.3475, 0.7779], ["Cl", "4c", 0.0822, 0.801, 0.6745], ["Cl", "4c", 0.1878, 0.0205, 0.3269], ["Cl", "4c", 0.2244, 0.7239, 0.0106]], "relaxed_in": "r²SCAN+U+rVV10 (U = 2.5 eV on Fe)", "starting_structure": "a calculated one from the Alexandria database"}, "values": {"band_gap_eV": 3.8, "gap_type": "indirect, but nearly direct", "valence_top_at": "zone-boundary point k = (1, 0, −0.5)", "conduction_bottom_at": "zone-boundary point k = (0.5, 0.5, 0)", "least_direct_gap_eV": 3.83, "least_direct_gap_at": "zone-boundary point k = (0.5, 0.5, 0)", "band_gap_with_spin_orbit_eV": 3.76, "sizes_of_the_largest_moments_within_atomic_spheres_μB": {"Fe": 3.48}}, "ground_state": {"method": "r²SCAN+U+rVV10", "program": "dft", "energy_above_hull_meV_per_atom": 58, "band_gap_eV": 3.05, "band_gap_with_spin_orbit_eV": 3.01, "magnetic_order": "antiferromagnetic"}, "notes_on_the_results": {"notes": ["The gap with spin–orbit coupling is HSE06's, less the 0.04 eV that the coupling takes from the gap in r²SCAN+U+rVV10 on this structure.", "The remaining notes are on the crystal's structure and ground state.", "The crystal's relaxation moved far from the starting structure.", "The crystal's relaxation began in space group P-3m1 with 14 atoms in the primitive cell, and didn't keep that symmetry."]}, "run_times": {"this_property": ["HSE06 single point with band energies (14 atoms, 18 k-points, bands at 4 k-points, spin-polarised): 1.8 min on 16 vCPUs (Intel Xeon)."]}}